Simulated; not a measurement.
{"formula": "Ta2Co2Zn", "space_group": "P4/mbm", "property": "magnetocrystalline anisotropy and orbital moments", "method": {"name": "r²SCAN with spin–orbit coupling, in the projected form, by second variation, summed by tetrahedra, without the spins' canting", "program": "dft", "known_error": "On 20 ferromagnetic metals in our tests, given their measured structures and orders, it had the measured easy direction for 16 and the anisotropy constant within a factor of two for 10, but another order can reverse its sign. r²SCAN has no unique form for spins that can tilt. On 60 random magnets with small cells, in the DFT code but with smearing, older PAW data and coarser k-meshes, the spin–orbit part in its multicollinear form, which we trust less, differed from the projected form's by a median of 21%, and had the other sign for 6."}, "notes": ["With so heavy an element, second variation can be a third off a self-consistent result.", "The anisotropy is for 0 K, and includes the dipolar energy. We haven't tested the orbital moments against measurements.", "The remaining notes are on the crystal's structure and ground state.", "r²SCAN puts the magnetic metals Cr, Fe and Co too low in energy beside many of their compounds, so one that has been made can seem unstable, most of all where that element is among its competing phases.", "r²SCAN can give a metal moments that are too large, or that the real one lacks, and can choose the wrong order."], "values": {"anisotropy_constant_MJ_per_m3": 0.016, "anisotropy_energy_meV_per_magnetic_atom": 0.0035, "easy_axis": "c", "direction_is_clear_of_the_k_point_error": false, "orbital_moments_μB": {"spins along c": {"Ta": 0.0, "Co": 0.044}, "spins along a": {"Ta": -0.005, "Co": 0.045}}}, "structure": {"cell": {"a": 6.897, "c": 2.988}, "sites": [["Ta", "4g", 0.1695, 0.6695, 0], ["Co", "4h", 0.371, 0.871, 0.5], ["Zn", "2b", 0, 0, 0.5]], "relaxed_in": "r²SCAN", "starting_structure": "a calculated one from the Alexandria database"}, "ground_state": {"method": "r²SCAN", "program": "dft", "energy_above_hull_meV_per_atom": 107, "magnetic_order": "antiferromagnetic"}, "notes_on_the_results": {"notes": ["In the calculated order, spins are parallel out to 2.99 Å, and opposed in all of the Co–Co pairs at 3.83 Å and in none at 3.91 Å. The real crystal's pattern can be another.", "Spin–orbit coupling is added to the collinear state by second variation. In r²SCAN the spin moments within atomic spheres are Co ±0.78 μB.", "The easy axis comes out as c. Spins at right angles to it, along a, cost 0.0035 meV per magnetic atom more, so K = 0.016 MJ/m³, to within about 0.054 from the k-points and how they are summed. K is too near its error, so which direction is easier isn't settled.", "In meV per magnetic atom, the energy along a less that along c is made of +0.0170 from spin–orbit coupling in second variation with smearing, −0.0167 from removing the smearing and +0.0032 from the dipolar fields between the atoms (without a sample's shape). Half the change in each element's spin–orbit energy is Ta −0.0060, Co +0.0188, Zn −0.0015. That splits what two elements cause together equally between them, and would add up to the first part if second order were exact. Here the shares add up to +0.0113, which is far from it, so they are at best a rough guide to which element causes the anisotropy.", "Orbital moments are means over a site's atoms, projected on orthogonalised (Löwdin) atomic orbitals, in second variation, and positive where parallel to the atom's spin.", "The dipolar part is summed over the spin density of the run without spin–orbit coupling. It leaves out each atom's field on itself, taking an atom to be all the points that lie nearest to it.", "In its projected form, r²SCAN sees the spin density only along the direction that is being tested, so a tilt of the spins away from that direction has no exchange field. Symmetry lets the spins cant when they lie along some of these directions. The projected form leaves out the energy of that canting, which can exceed the whole anisotropy, and reverse its sign.", "The finest k-mesh has 6,912 points. The directions' energies are summed on it by tetrahedra, which have no smearing but converge more slowly with the k-mesh. The density, the spin and orbital moments and the elements' shares have a Gaussian smearing of 0.1 eV. The PAW data and the cutoff, of 561 eV, are the defaults of the DFT code."]}, "run_times": {"this_property": ["r²SCAN single point (10 atoms, 256 k-points, spin-polarised): 38 s on 4 vCPUs (Intel Xeon).", "NumPy and SciPy, dipolar sum over the spin density: 5 s on 4 vCPUs (Intel Xeon).", "r²SCAN single point with force-theorem magnetic anisotropy, continued from the converged state, 2 runs (10 atoms, 256 k-points, spin-polarised): 6.2 min (2,048-point k-mesh for the non-self-consistent bands) and 14 min (6,912-point k-mesh for the non-self-consistent bands) on 4 vCPUs (Intel Xeon).", "Together these used 84 vCPU-minutes."]}}